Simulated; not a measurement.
{"formula": "BaY6Si3B6O24F2", "space_group": "P3m1", "property": "band gap under pressure", "method": {"name": "r²SCAN, from cells of slightly less and more volume with the shape and atoms relaxed, at 0 K", "program": "dft", "known_error": "In our tests of r²SCAN on nine mostly stiff crystals without moments, the gap's dE/d ln V was on average 1.0 eV from the measured one and its dE/dP 7 meV per GPa, though a soft crystal's error per GPa can be many times that."}, "notes": ["The remaining notes are on the crystal's structure and ground state.", "The gap in r²SCAN is typically 20 to 30% too narrow, by our tests."], "caution": "Some of these results are doubtful; see the notes after them.", "values": {"gap_slope_with_pressure_meV_per_GPa": null, "gap_slope_with_log_volume_eV": null, "least_direct_gap_slope_with_log_volume_eV": -3.58, "hydrostatic_bulk_modulus_GPa": 147}, "structure": {"cell": {"a": 10.644, "c": 4.687}, "sites": [["Ba", "1a", 0, 0, -0.0074], ["Y", "3d", 0.2151, 0.7849, 0.0511], ["Y", "3d", 0.7842, 0.2158, 0.0038], ["Si", "3d", 0.4927, 0.5073, 0.6022], ["B", "6e", 0.2505, 0.0002, 0.5223], ["O", "3d", 0.1105, 0.8895, 0.4007], ["O", "3d", 0.4262, 0.5738, 0.8221], ["O", "3d", 0.5694, 0.4306, 0.7713], ["O", "3d", 0.856, 0.144, 0.4076], ["O", "6e", 0.002, 0.263, 0.8243], ["O", "6e", 0.0261, 0.3922, 0.3806], ["F", "1b", "1/3", "2/3", 0.2585], ["F", "1c", "2/3", "1/3", 0.2064]], "relaxed_in": "r²SCAN", "starting_structure": "a calculated one from the Materials Project"}, "ground_state": {"method": "r²SCAN", "program": "dft", "energy_above_hull_meV_per_atom": 0, "band_gap_eV": 5.92, "magnetic_order": "none"}, "notes_on_the_results": {"notes": ["With 2% less and more volume (steps of 0.02 in ln V), and the shape and atoms relaxed, the pressure changes by +3.06 and −2.81 GPa, which is a bulk modulus of 147 GPa. Each 1% of volume changes a by 0.26% and c by 0.48%.", "The r²SCAN gap changes by +61 meV when squeezed and by −70 meV when stretched. Those make no single slope. The squeezed side alone gives a dE/d ln V of −3.07 eV and the stretched side −3.50, and neither counts as a result.", "The least direct gap changes by +70 meV when squeezed and by −73 meV when stretched, so its dE/d ln V is −3.58 eV and its dE/dP is 24.4 meV per GPa."]}, "run_times": {"this_property": ["r²SCAN relaxation in a fixed cell, 5 runs (42 atoms, 96 k-points): from 43 s (4 steps) to 1.7 min (6 steps) on 16 vCPUs (AMD EPYC), summing to 5.3 min.", "r²SCAN single point with band energies, 3 runs (42 atoms, 36 k-points, bands at 30 k-points): 27 to 28 s each on 16 vCPUs (AMD EPYC), summing to 82 s.", "Together these used 1.8 vCPU-hours."]}}